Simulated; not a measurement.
{"formula": "Li4Cr2Sn3V3O16", "space_group": "P1", "property": "electric field gradients and quadrupole couplings", "method": {"name": "r²SCAN+U (U = 1 eV on Cr and 1 eV on V)", "program": "dft", "known_error": "In our tests on 74 crystals, none a known magnet or with a U, 83 quadrupole couplings lay typically 10% from the measured ones, but small ones can be far off, and in four salts with nearly degenerate d orbitals Fe's Mössbauer splittings were mostly 1.6 to 3 times too large."}, "notes": ["The gradients are for atoms at rest. Vzz is the tensor's principal value of largest size. A coupling is the size of eQVzz/h, for the isotope's tabulated quadrupole moment Q (Stone, IAEA, INDC(NDS)-0833, 2021). A site's number counts its element's sites in the structure's order.", "Spin–orbit coupling is left out, which can move the gradients at and beside Sn. In our tests it moved some heavy elements' by next to nothing, and Bi's in Bi₂Se₃ by over half.", "The gradients are those of the magnetic state, whose order, uneven filling of the orbitals or slight distortion can give a site a gradient or an asymmetry that the structure's symmetry forbids. Where it makes a site's atoms differ, the largest is given. An NQR line leaves out the hyperfine field of that order, which would split it.", "The remaining notes are on the crystal's structure and ground state.", "In our tests on oxides, the gap in r²SCAN with a U missed measured ones by 0.5 eV on average, and was about as often too wide as too narrow.", "r²SCAN+U can choose the wrong magnetic order, or give one to a crystal that really has none."], "caution": "Some of these results are doubtful; see the notes after them.", "structure": {"cell": {"a": 6.017, "b": 6.026, "c": 9.505, "alpha": 89.76, "beta": 89.77, "gamma": 60.24}, "sites": [["Li", "1a", 0, 0, 0], ["Li", "1a", 0.0199, 0.9887, 0.4908], ["Li", "1a", 0.352, 0.2979, 0.5936], ["Li", "1a", 0.6935, 0.6114, 0.0991], ["Cr", "1a", 0.3511, 0.2979, 0.0065], ["Cr", "1a", 0.6909, 0.629, 0.5031], ["Sn", "1a", 0.1835, 0.6266, 0.2778], ["Sn", "1a", 0.3569, 0.7966, 0.7777], ["Sn", "1a", 0.8498, 0.7975, 0.7776], ["V", "1a", 0.2164, 0.1175, 0.2712], ["V", "1a", 0.6847, 0.1443, 0.285], ["V", "1a", 0.8492, 0.3052, 0.7765], ["O", "1a", 0.0199, 0.9662, 0.6735], ["O", "1a", 0.0272, 0.9734, 0.1824], ["O", "1a", 0.063, 0.4329, 0.1463], ["O", "1a", 0.1753, 0.1405, 0.8887], ["O", "1a", 0.1797, 0.6426, 0.9], ["O", "1a", 0.3423, 0.2948, 0.3909], ["O", "1a", 0.3519, 0.8087, 0.389], ["O", "1a", 0.4865, 0.0066, 0.1522], ["O", "1a", 0.5034, 0.4331, 0.1477], ["O", "1a", 0.5392, 0.9271, 0.6421], ["O", "1a", 0.5443, 0.4821, 0.6457], ["O", "1a", 0.6832, 0.6353, 0.8947], ["O", "1a", 0.6873, 0.1392, 0.8897], ["O", "1a", 0.8455, 0.8154, 0.3911], ["O", "1a", 0.8621, 0.2978, 0.3818], ["O", "1a", 0.9784, 0.4833, 0.6464]], "relaxed_in": "r²SCAN+U (U = 1 eV on Cr and 1 eV on V)", "starting_structure": "a calculated one from the Materials Project"}, "values": {"sites": {"Li1": {"Vzz_1e21_V_per_m2": 0.14, "asymmetry": 0.81, "isotope": "7Li", "quadrupole_coupling_size_MHz": 0.135, "highest_NQR_line_MHz": 0.075}, "Li2": {"Vzz_1e21_V_per_m2": -0.126, "asymmetry": 0.47, "isotope": "7Li", "quadrupole_coupling_size_MHz": 0.122, "highest_NQR_line_MHz": 0.063}, "Li3": {"Vzz_1e21_V_per_m2": 0.042, "asymmetry": 0.57, "isotope": "7Li", "quadrupole_coupling_size_MHz": 0.04, "highest_NQR_line_MHz": 0.021}, "Li4": {"Vzz_1e21_V_per_m2": 0.096, "asymmetry": 0.7, "isotope": "7Li", "quadrupole_coupling_size_MHz": 0.093, "highest_NQR_line_MHz": 0.05}, "Cr1": {"Vzz_1e21_V_per_m2": 2.06, "asymmetry": 0.21, "isotope": "53Cr", "quadrupole_coupling_size_MHz": 7.48, "highest_NQR_line_MHz": 3.77}, "Cr2": {"Vzz_1e21_V_per_m2": -0.6, "asymmetry": 0.66, "isotope": "53Cr", "quadrupole_coupling_size_MHz": 2.18, "highest_NQR_line_MHz": 1.17}, "Sn1": {"Vzz_1e21_V_per_m2": -7.91, "asymmetry": 0.46}, "Sn2": {"Vzz_1e21_V_per_m2": -5.72, "asymmetry": 0.21}, "Sn3": {"Vzz_1e21_V_per_m2": -5.66, "asymmetry": 0.4}, "V1": {"Vzz_1e21_V_per_m2": 9.63, "asymmetry": 0.35, "Vzz_axis": "towards a neighbouring O", "isotope": "51V", "quadrupole_coupling_size_MHz": 12.1, "highest_NQR_line_MHz": 2.56}, "V2": {"Vzz_1e21_V_per_m2": -8.94, "asymmetry": 0.68, "Vzz_axis": "towards a neighbouring O", "isotope": "51V", "quadrupole_coupling_size_MHz": 11.2, "highest_NQR_line_MHz": 2.29}, "V3": {"Vzz_1e21_V_per_m2": -9.01, "asymmetry": 0.02, "Vzz_axis": "towards a neighbouring O", "isotope": "51V", "quadrupole_coupling_size_MHz": 11.3, "highest_NQR_line_MHz": 2.43}, "O1": {"Vzz_1e21_V_per_m2": -4.4, "asymmetry": 0.5, "isotope": "17O", "quadrupole_coupling_size_MHz": 2.72, "highest_NQR_line_MHz": 0.783}, "O2": {"Vzz_1e21_V_per_m2": -3.39, "asymmetry": 0.92, "isotope": "17O", "quadrupole_coupling_size_MHz": 2.1, "highest_NQR_line_MHz": 0.561}, "O3": {"Vzz_1e21_V_per_m2": -2.98, "asymmetry": 0.92, "isotope": "17O", "quadrupole_coupling_size_MHz": 1.84, "highest_NQR_line_MHz": 0.494}, "O4": {"Vzz_1e21_V_per_m2": -4.76, "asymmetry": 0.78, "isotope": "17O", "quadrupole_coupling_size_MHz": 2.95, "highest_NQR_line_MHz": 0.809}, "O5": {"Vzz_1e21_V_per_m2": -6.68, "asymmetry": 0.17, "isotope": "17O", "quadrupole_coupling_size_MHz": 4.14, "highest_NQR_line_MHz": 1.23}, "O6": {"Vzz_1e21_V_per_m2": -2.95, "asymmetry": 0.81, "isotope": "17O", "quadrupole_coupling_size_MHz": 1.82, "highest_NQR_line_MHz": 0.498}, "O7": {"Vzz_1e21_V_per_m2": -3.98, "asymmetry": 0.3, "isotope": "17O", "quadrupole_coupling_size_MHz": 2.46, "highest_NQR_line_MHz": 0.726}, "O8": {"Vzz_1e21_V_per_m2": -1.44, "asymmetry": 0.61, "isotope": "17O", "quadrupole_coupling_size_MHz": 0.888, "highest_NQR_line_MHz": 0.251}, "O9": {"Vzz_1e21_V_per_m2": -3.44, "asymmetry": 0.96, "isotope": "17O", "quadrupole_coupling_size_MHz": 2.13, "highest_NQR_line_MHz": 0.566}, "O10": {"Vzz_1e21_V_per_m2": -3.74, "asymmetry": 0.23, "isotope": "17O", "quadrupole_coupling_size_MHz": 2.31, "highest_NQR_line_MHz": 0.687}, "O11": {"Vzz_1e21_V_per_m2": 3.79, "asymmetry": 0.7, "isotope": "17O", "quadrupole_coupling_size_MHz": 2.34, "highest_NQR_line_MHz": 0.652}, "O12": {"Vzz_1e21_V_per_m2": -3.52, "asymmetry": 0.66, "isotope": "17O", "quadrupole_coupling_size_MHz": 2.18, "highest_NQR_line_MHz": 0.609}, "O13": {"Vzz_1e21_V_per_m2": -4.68, "asymmetry": 0.82, "isotope": "17O", "quadrupole_coupling_size_MHz": 2.9, "highest_NQR_line_MHz": 0.79}, "O14": {"Vzz_1e21_V_per_m2": -3.99, "asymmetry": 0.75, "isotope": "17O", "quadrupole_coupling_size_MHz": 2.47, "highest_NQR_line_MHz": 0.682}, "O15": {"Vzz_1e21_V_per_m2": -2.87, "asymmetry": 0.78, "isotope": "17O", "quadrupole_coupling_size_MHz": 1.77, "highest_NQR_line_MHz": 0.487}, "O16": {"Vzz_1e21_V_per_m2": 3.72, "asymmetry": 0.79, "isotope": "17O", "quadrupole_coupling_size_MHz": 2.3, "highest_NQR_line_MHz": 0.631}}}, "ground_state": {"method": "r²SCAN+U", "program": "dft", "energy_above_hull_meV_per_atom": 72, "magnetic_order": "ferrimagnetic", "kind_of_order_is_decided_in_this_method": false}, "notes_on_the_results": {"notes": ["By Löwdin's projections, V1's d orbitals hold 3.16 electrons, and dxy + dx²−y² − (dxz + dyz)/2 − dz² is +0.58, with z along the axis of Vzz; V2's d orbitals hold 3.29 electrons, and dxy + dx²−y² − (dxz + dyz)/2 − dz² is −0.60, with z along the axis of Vzz; V3's d orbitals hold 3.29 electrons, and dxy + dx²−y² − (dxz + dyz)/2 − dz² is −0.66, with z along the axis of Vzz. These counts move charge from anions to cations, so they compare only between sites with like neighbours, and to about 0.03 electron. A positive imbalance makes Vzz more positive, but uneven p orbitals, which aren't counted, often outweigh it.", "Where the asymmetry is near 1, Vzz's sign and axis say little.", "The remaining notes are on the crystal's structure and ground state.", "The magnetic order is undecided, since the lowest states are too close to rank with confidence.", "The gap depends on the order: in r²SCAN+U and on the same k-points, another state, with opposed spins and no net moment, has a gap that is 0.06 eV wider.", "The electrons with a U may settle in several states, and this is the lowest that a search found in this cell."]}, "run_times": {"this_property": ["r²SCAN+U single point with electric field gradients (28 atoms, 144 k-points, spin-polarised): 3.2 min on 16 vCPUs (Intel Xeon).", "r²SCAN+U single point (28 atoms, 144 k-points, spin-polarised): 3.5 min on 16 vCPUs (Intel Xeon).", "Together these used 1.8 vCPU-hours."]}}